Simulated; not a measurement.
{"formula": "YMoB4", "space_group": "Pbam", "property": "surface energy and band edges", "of": {"face": "(2 1 1)", "termination": "YMoB4, with YMoB4 at 0.81 Å beneath it as cut"}, "method": {"name": "r²SCAN on a slab, with HSE06 for the band edges that are marked so", "program": "dft", "known_error": "In our tests on ten faces, ionisation energies were on average 0.4 eV off in HSE06 and 0.8 in r²SCAN, and up to 1.1 and 1.7 too low (MgO), and seven faces' affinities 0.3 and 0.4 eV off on average, and up to 0.9 and 1.2; the surface energy is untested."}, "notes": ["The band edges given are the crystal's own.", "Broken B–B bonds may be left dangling, and a face that rebonds can have a far lower energy and other band edges.", "The surface stress is rough: in our test on one face of a metal, it went from 0.8 to 1.9 N/m with the mesh and the thickness.", "The cut breaks 25.0 Y–B (2.67 to 2.82 Å), 17.9 Mo–B (2.36 to 2.40 Å), 8.9 Y–Mo (3.08 to 3.12 Å), 7.2 B–B (1.76 to 1.87 Å) and 0.9 Mo–Mo (2.47 Å) bonds per nm², besides 3.6 Y–Y (3.62 Å) contacts, for the two new faces together.", "The slab is bare and stoichiometric. A learned potential (PET-OMat) chose its cut and starting positions, from which r²SCAN relaxed it, with its middle held. A reconstruction may have been missed.", "The remaining notes are on the crystal's structure and ground state.", "In an intermetallic compound, boride, carbide or silicide of a transition metal, the gap in r²SCAN can be too wide as well as too narrow."], "caution": "Some of these results are doubtful; see the notes after them.", "values": {"surface_energy_J_per_m2": 2.48, "ionisation_energy_eV": 4.17, "electron_affinity_eV": 3.85, "ionisation_energy_hse06_eV": 4.36, "electron_affinity_hse06_eV": 3.84, "work_function_eV": 4.01, "gap_at_face_eV": 0.0, "tensile_surface_stress_averaged_over_directions_N_per_m": 2.1, "outer_atoms_move_out_from_slab_middle_A": {"Y": 0.01, "B": {"least": -0.31, "greatest": -0.01}, "Mo": {"least": -0.2, "greatest": -0.03}}}, "structure": {"cell": {"a": 6.024, "b": 11.638, "c": 3.623}, "sites": [["Y", "4g", 0.1272, 0.1496, 0], ["Mo", "4g", 0.1285, 0.417, 0], ["B", "4h", 0.0241, 0.6933, 0.5], ["B", "4h", 0.1138, 0.5473, 0.5], ["B", "4h", 0.1339, 0.9682, 0.5], ["B", "4h", 0.2141, 0.8142, 0.5]], "relaxed_in": "r²SCAN", "starting_structure": "a measured one from the Crystallography Open Database", "slab": {"atoms": 192, "thickness_A": 18.2, "surface_cell": {"a": 9.42, "b": 12.19, "gamma": 76.8}}}, "ground_state": {"method": "r²SCAN", "program": "dft", "energy_above_hull_meV_per_atom": 0, "magnetic_order": "none"}, "notes_on_the_results": {"notes": ["The face has states of its own at the Fermi level. Moments or a larger reconstruction could open a gap and lower the energy.", "HSE06 was run on a mesh that is coarse for a slab with no gap, so its band edges are less sure."]}, "run_times": {"this_property": ["The learned potential PET-OMat, first guess at the structure, which DFT may not use (24 atoms): 9 s on 4 vCPUs (Intel Xeon).", "The learned potential PET-OMat, screening and relaxations of candidate slabs, 3 runs (at most 128 atoms): from 40 s (1 face) to 4.8 min (14 faces) on 16 vCPUs (AMD EPYC), summing to 7.7 min.", "r²SCAN relaxation in a fixed cell (120 atoms, 6 k-points, cell with vacuum, 7 steps): 5 s on one H100 GPU.", "r²SCAN relaxation in a fixed cell (120 atoms, 12 k-points, cell with vacuum, 5 steps): 68 s on 16 vCPUs (AMD EPYC).", "r²SCAN relaxation in a fixed cell, 2 runs (24 atoms, cell with vacuum): 61 s (28 k-points, 7 steps) and 1.9 min (60 k-points, 5 steps) on 4 vCPUs (Intel Xeon).", "r²SCAN single point (120 atoms, 30 k-points, cell with vacuum): 1.7 min on 16 vCPUs (AMD EPYC).", "r²SCAN single point, 3 runs (24 atoms): from 68 s (810 k-points) to 2.1 min (870 k-points) on 4 vCPUs (Intel Xeon), summing to 4.9 min.", "r²SCAN relaxation in a fixed cell, 5 runs (cell with vacuum): from 28 s (48 atoms, 14 k-points, 7 steps) to 3.9 min (192 atoms, 12 k-points, 6 steps) on 16 vCPUs (AMD EPYC), summing to 7.8 min.", "r²SCAN single point, 7 runs: from 20 s (48 atoms, 12 k-points, cell with vacuum) to 5.3 min (192 atoms, 30 k-points, cell with vacuum) on 16 vCPUs (AMD EPYC), summing to 10 min.", "r²SCAN single point (24 atoms, 24 k-points, cell with vacuum): 23 s on 4 vCPUs (AMD EPYC).", "HSE06 single point with band energies (24 atoms, 64 k-points, bands at 6 k-points): 32 s on 16 vCPUs (AMD EPYC).", "r²SCAN single point with band energies, 2 runs (24 atoms, bands at 1 k-point): 10 s (64 k-points) and 10 s (72 k-points) on 4 vCPUs (AMD EPYC).", "HSE06 single point, 3 runs (cell with vacuum): from 67 s (24 atoms, 24 k-points) to 11 min (120 atoms, 6 k-points) on 16 vCPUs (AMD EPYC), summing to 15 min.", "Together these used 12 vCPU-hours and 5 s of an H100.", "These runs were for 3 cuts of its faces together."]}}